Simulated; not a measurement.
{"formula": "TaCo2", "space_group": "P6_3/mmc", "property": "magnetocrystalline anisotropy and orbital moments", "method": {"name": "r²SCAN with spin–orbit coupling, in the projected form, by second variation, summed by tetrahedra, without the spins' canting", "program": "dft", "known_error": "On 20 ferromagnetic metals in our tests, given their measured structures and orders, it had the measured easy direction for 16 and the anisotropy constant within a factor of two for 10, but another order can reverse its sign. r²SCAN has no unique form for spins that can tilt. On 60 random magnets with small cells, in the DFT code but with smearing, older PAW data and coarser k-meshes, the spin–orbit part in its multicollinear form, which we trust less, differed from the projected form's by a median of 21%, and had the other sign for 6."}, "notes": ["The anisotropy field is 2K/M, the magnetic hardness is √(K/μ₀M²), and the bound on the energy product is for a coercivity as large as that field.", "With so heavy an element, second variation can be a third off a self-consistent result.", "The anisotropy is for 0 K, and includes the dipolar energy. We haven't tested the orbital moments against measurements.", "An element's sites are numbered as they come in the structure.", "The remaining notes are on the crystal's structure and ground state.", "r²SCAN puts the magnetic metals Cr, Fe and Co too low in energy beside many of their compounds, so one that has been made can seem unstable, most of all where that element is among its competing phases.", "r²SCAN can give a metal moments that are too large, or that the real one lacks, and can choose the wrong order."], "caution": "The crystal's structure or ground state is in some doubt; see the notes after the results.", "structure": {"cell": {"a": 4.775, "c": 15.626}, "sites": [["Ta", "4e", 0, 0, 0.0947], ["Ta", "4f", "1/3", "2/3", 0.1563], ["Co", "4f", "1/3", "2/3", 0.6246], ["Co", "6g", 0.5, 0, 0], ["Co", "6h", 0.8359, 0.6718, 0.25]], "relaxed_in": "r²SCAN", "starting_structure": "a calculated one from the Materials Project"}, "values": {"anisotropy_constant_MJ_per_m3": 1.68, "anisotropy_energy_meV_per_magnetic_atom": 0.2, "easy_axis": "c", "direction_is_clear_of_the_k_point_error": true, "anisotropy_field_T": 4.2, "magnetic_hardness_parameter": 1.46, "bound_on_the_energy_product_kJ_per_m3": 198, "spin_magnetisation_T": 1.0, "orbital_moments_μB": {"spins along c": {"Ta1": -0.028, "Ta2": -0.029, "Co1": 0.146, "Co2": 0.095, "Co3": 0.095}, "spins along a": {"Ta1": -0.022, "Ta2": -0.029, "Co1": 0.093, "Co2": 0.112, "Co3": 0.123}}}, "ground_state": {"method": "r²SCAN", "program": "dft", "energy_above_hull_meV_per_atom": 43, "magnetic_order": "ferromagnetic"}, "notes_on_the_results": {"notes": ["Spin–orbit coupling is added to the collinear state by second variation. In r²SCAN the spin moments within atomic spheres are Ta1 0.22, Ta2 0.21, Co1 1.65, Co2 1.58, Co3 1.64 μB.", "The easy axis is c. Spins at right angles to it, along a, cost 0.202 meV per magnetic atom more, so K = 1.68 MJ/m³, to within about 0.32 from the k-points and how they are summed.", "In meV per magnetic atom, the energy along a less that along c is made of +0.125 from spin–orbit coupling in second variation with smearing, +0.077 from removing the smearing and +0.000 from the dipolar fields between the atoms (without a sample's shape). Half the change in each element's spin–orbit energy is Ta +0.114, Co −0.006. That splits what two elements cause together equally between them, and would add up to the first part if second order were exact. The shares leave out what removing the smearing adds, so they are at best a rough guide to which element causes the anisotropy.", "Orbital moments are means over a site's atoms, projected on orthogonalised (Löwdin) atomic orbitals, in second variation, and positive where parallel to the atom's spin.", "The dipolar part is summed over the spin density of the run without spin–orbit coupling. It leaves out each atom's field on itself, taking an atom to be all the points that lie nearest to it.", "In its projected form, r²SCAN sees the spin density only along the direction that is being tested, so a tilt of the spins away from that direction has no exchange field. Symmetry lets the spins cant when they lie along some of these directions. The projected form leaves out the energy of that canting, which can exceed the whole anisotropy, and reverse its sign.", "The finest k-mesh has 5,184 points. The directions' energies are summed on it by tetrahedra, which have no smearing but converge more slowly with the k-mesh. The density, the spin and orbital moments and the elements' shares have a Gaussian smearing of 0.1 eV. The PAW data and the cutoff, of 561 eV, are the defaults of the DFT code.", "The remaining notes are on the crystal's structure and ground state.", "Another structure of this formula, one built by analogy in space group I4/mmm, lies 21 meV per atom below the crystal.", "Another structure of this formula, a measured one (COD 1525074) in space group Fd-3m, lies 9 meV per atom below the crystal."]}, "run_times": {"this_property": ["r²SCAN single point (24 atoms, 192 k-points, spin-polarised): 2.5 min on 8 vCPUs (Intel Xeon).", "NumPy and SciPy, dipolar sum over the spin density: 20 s on 8 vCPUs (Intel Xeon).", "r²SCAN single point with force-theorem magnetic anisotropy, continued from the converged state, 2 runs (24 atoms, 192 k-points, spin-polarised): 20 min (1,536-point k-mesh for the non-self-consistent bands) and 83 min (5,184-point k-mesh for the non-self-consistent bands) on 8 vCPUs (Intel Xeon).", "Together these used 14 vCPU-hours."]}}